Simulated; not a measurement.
{"formula": "Zn2VO4", "space_group": "Imma", "property": "orbital make-up of the electronic states", "method": {"name": "r²SCAN+U (U = 1 eV on V), with Löwdin's projections of the states", "program": "our DFT code", "known_error": "In our tests on eleven compounds of Cr to Ni, VASP's U, which acts on other orbitals than our DFT code's, gave the d states 1 to 9 points more of the valence edge, in one made the lowest empty state another band's, and moved the d states' centre up by up to 0.4 eV and the anion's p down by up to 0.6 in the five where those were compared, while another choice of orbitals often changes a share by 10 to 60% of itself."}, "notes": ["Our DFT code projects the states on free atoms' orbitals, made orthogonal by Löwdin's method, and our own script averages over energy, so counts and shares are approximate.", "A shell's centre is the mean energy of the middle 80% of its filled states, over all its element's atoms, and its marks are the means around their 10% and 90% points. Its count includes its share of the bonds, so a formally empty shell has one too.", "What a shell has below the lowest energy that is counted, as in the 2s bands of N, O and F, is left out, so its count can be short.", "In our tests against measurement (in arXiv:1505.05245 and arXiv:2007.11150), r²SCAN put the d states of Zn and Cd 1.6 to 3.2 eV too high.", "Energies are from the valence-band top, and states are counted down to −12 eV, or −17 for Zn 3d. A shell may have gaps between its marks, so its centre is a mean and needn't be a level. Weight in a distant band can pull a mark far out, and the centre too.", "The U lowers the filled states of the shell that it acts on and raises the empty ones, so these figures depend on its size.", "The shares of the highest filled and the lowest empty state are means over any states that are degenerate with them. Those within 0.3 eV can differ, since a flatter band nearby can outweigh that state.", "The rest of the states lies in shells that aren't named, such as most elements' outer s, or in no orbital, as between the atoms. Most metals' empty p shells aren't projected on, so their neighbours' counts and shares take in part of that weight.", "The remaining notes are on the crystal's structure and ground state.", "r²SCAN+U can choose the wrong magnetic order, or give one to a crystal that really has none.", "A U can give moments to a compound with one d electron that really has none, as it does the metal SrVO₃, and VO₂, whose ions really pair."], "caution": "The crystal's structure or ground state is in some doubt; see the notes after the results.", "structure": {"cell": {"a": 5.929, "b": 5.934, "c": 8.405}, "sites": [["Zn", "4a", 0, 0, 0], ["Zn", "4e", 0, 0.25, 0.6173], ["V", "4c", 0.25, 0.25, 0.25], ["O", "8h", 0, 0.0259, 0.2535], ["O", "8i", 0.2387, 0.25, 0.0271]], "relaxed_in": "r²SCAN+U (U = 1 eV on V)", "starting_structure": "a calculated one from the Materials Project"}, "values": {"filled_shells": {"Zn 3d": {"electrons_per_atom": 9.9, "centre_eV": -5.14, "lower_mark_eV": -6.3, "upper_mark_eV": -2.9}, "V 3d": {"electrons_per_atom": 2.9, "centre_eV": -3.32, "lower_mark_eV": -6.3, "upper_mark_eV": -0.2}, "O 2p": {"electrons_per_atom": 5.2, "centre_eV": -3.69, "lower_mark_eV": -6.4, "upper_mark_eV": -1.2}}, "shares_within_0.3_eV_of_the_valence_band_top_percent": {"V 3d": 66, "O 2p": 28, "Zn 3d": 2, "the rest": 3}, "shares_within_0.3_eV_of_the_conduction_band_bottom_percent": {"V 3d": 78, "O 2p": 16, "Zn 3d": 1, "the rest": 5}, "shares_of_the_highest_filled_state_percent": {"V 3d": 64, "O 2p": 32, "Zn 3d": 2, "the rest": 3}, "shares_of_the_lowest_empty_state_percent": {"V 3d": 80, "O 2p": 12, "Zn 3d": 1, "the rest": 8}}, "ground_state": {"method": "r²SCAN+U", "program": "our DFT code", "energy_above_hull_meV_per_atom": 20, "magnetic_order": "antiferromagnetic"}, "notes_on_the_results": {"notes": ["The remaining notes are on the crystal's structure and ground state.", "The electrons with a U may settle in several states, and this is the lowest that a search found in this cell."]}, "run_times": {"this_property": ["Our DFT code, r²SCAN+U single point with density of states (28 atoms, 5×5×5 k-mesh, 11×11×11 k-mesh for the density of states, spin-polarised): 3.0 min on 16 vCPUs (AMD EPYC)."]}}